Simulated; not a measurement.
{"formula": "Ca3Ni6PdB2", "space_group": "R-3m", "property": "optical response and colour of a metal", "method": {"name": "r²SCAN", "program": "dft", "known_error": "In our tests on 21 metals, its reflectance near 633 nm missed the measured one by 4 percentage points in the median, but by 19 to 28 in copper, TiN and AuAl₂, and in an earlier test by 38 in VN."}, "notes": ["The spectrum is that of independent particles, without local fields or spin–orbit coupling. The free electrons' damping isn't calculated, but taken as 0.1 eV. The transitions between bands are smeared by 0.1 eV, and their lifetimes, which would smooth peaks and dips, are left out.", "A reflectance is a flat surface's at normal incidence, and the colour is that of its mirror reflection in daylight. They and ε are means over polarisations. The film is free-standing and has that mean ε, and the sunlight is AM1.5G. The sphere is far smaller than the wavelength, and a value for a range is a mean over photon energy.", "The lowest plasmon is taken as the first energy at which ε₁ rises through zero with an ε₂ under 2, or under 5 if that zero is sharp. The strongest peak of energy loss can lie far higher. Over 8 eV ε₁ often grazes zero, so the plasmon can be many eV wide, and another zero could have counted. Its energy hasn't been tested against measurement."], "structure": {"cell": {"a": 5.12, "c": 21.647}, "sites": [["Ca", "3a", 0, 0, 0], ["Ca", "6c", 0, 0, 0.1435], ["Ni", "18h", 0.1642, 0.8358, 0.3957], ["Pd", "3b", 0, 0, 0.5], ["B", "6c", 0, 0, 0.3314]], "relaxed_in": "r²SCAN", "starting_structure": "a calculated one from the Open Quantum Materials Database"}, "values": {"unscreened_plasma_energy_of_free_electrons_eV": 2.63, "least_unscreened_plasma_energy_over_polarisations_eV": 2.15, "polarisation_of_plasmon_and_onset": "along c", "lowest_plasmon_eV": 9.35, "interband_onset_eV": null, "reflectance_percent": {"450 nm": 51, "550 nm": 52, "633 nm": 55, "650 nm": 57}, "permittivity_at_633_nm": {"ε1": -3.9, "ε2": 15}, "interband_ε2": {"0.5 eV": 60, "0.75 eV": 65, "1 eV": 46, "1.25 eV": 33, "1.5 eV": 23, "2 eV": 15, "3 eV": 8.6, "5 eV": 6.2}, "plasmonic_quality_−ε1/ε2_at_633_nm": 0.25, "colour_CIELAB": {"L*": 78, "a*": 0, "b*": 2, "C*": 2}, "sunlight_absorbed_by_an_opaque_piece_percent": 41, "daylight_through_a_10_nm_film_percent": 29, "width_of_hyperbolic_range_eV": 0.0, "absorption_of_a_small_sphere_in_water_um2_per_um3": {"400 to 700 nm": 22, "700 to 1350 nm": 5.2}, "mean_interband_ε2_from_800_to_2500_nm": 45}, "ground_state": {"method": "r²SCAN", "program": "dft", "energy_above_hull_meV_per_atom": 0, "magnetic_order": "none"}, "notes_on_the_results": {"notes": ["The free electrons' plasma energy is 2.63 eV (2.2 across c and 3.4 along c). The plasmon is given for light polarised along c, where the crystal conducts best. That polarisation's ε₁ first rises through zero at 0.76 eV, but with an ε₂ of 62 that is too damped to count as a plasmon. The lowest zero that is sharp, or has little loss, is the plasmon at 9.35 eV.", "For light polarised along c, the ε₂ of the transitions between bands is already over 1 at 0.3 eV, the lowest energy that is looked at, so no onset is given. A clear window, in which it stays under 1 just above the plasmon, is looked for only where the plasmon lies under 5 eV.", "The absorption of a small sphere of it in water has no strong, clear peak between 0.5 and 5 eV, but rises to 79 μm² per μm³ by 5 eV. The sphere's plasmon needs ε₁ near −3.5 and a small ε₂.", "From 3.38 eV to 4.45 eV, ε₁ is negative for one polarisation and positive for another, and that is the widest of several such stretches. But to count as hyperbolic it has to be larger in size than ε₂ in both, and no such range is 0.05 eV wide. Within that stretch it comes nearest at 3.80 eV, where ε is 1.2 + 7.6i across c and −2.0 + 7.8i along c."]}, "run_times": {"this_property": ["r²SCAN single point with independent-particle optics (12 atoms, 392 k-points, 184 bands, k·p interpolation between the k-points): 2.4 min on 4 vCPUs (AMD EPYC)."]}}